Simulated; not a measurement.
{"formula": "CaAg6F8", "space_group": "R-3", "property": "Bader charges", "method": {"name": "r²SCAN, with Bader's analysis of the density", "program": "our DFT code", "known_error": "In our tests on over 100 crystals, our DFT code's and VASP's mean charges of an element differed by 0.01 e in the median, and by about 0.3 e at most, in perchlorates, where our DFT code's match a calculation with all the electrons."}, "notes": ["A Bader charge is not an oxidation state: in a salt it's usually smaller, and in an alloy it also counts how the atoms share the space.", "Our own script averages the atoms' charges, and gives any maximum of the density on a bond between two like atoms of a non-metal or metalloid to those atoms.", "The remaining notes are on the crystal's structure and ground state.", "r²SCAN puts Cu's and Ag's filled d levels too high, so such a compound's gap is typically 1 to 2 eV too narrow, and can close."], "values": {"mean_charges_e": {"Ag": 0.72, "Ca": 1.7, "F": -0.75}, "mean_basin_volumes_Å3": {"Ag": 18.0, "Ca": 11.3, "F": 12.4}}, "structure": {"cell": {"a": 9.761, "c": 7.941}, "sites": [["Ag", "18f", -0.006, 0.2221, 0.3642], ["Ca", "3a", 0, 0, 0], ["F", "6c", 0, 0, 0.3049], ["F", "18f", 0.0472, 0.8031, 0.1074]], "relaxed_in": "r²SCAN", "starting_structure": "a calculated one from the Alexandria database"}, "ground_state": {"method": "r²SCAN", "program": "our DFT code", "energy_above_hull_meV_per_atom": 63, "magnetic_order": "none"}, "run_times": {"this_property": ["Our DFT code, r²SCAN single point with Bader charges (15 atoms, 176 k-points): 18 s on 4 vCPUs (AMD EPYC)."]}}